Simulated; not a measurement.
{"formula": "Ba3HfSn2O9", "space_group": "P-3m1", "property": "surface energy and band edges", "of": {"face": "(0 1 -1 1)", "terminations": ["Ba3O3, with HfSn2O6 at 2.07 Å beneath it as cut", "HfSn2O6, with Ba3O3 at 2.07 Å beneath it as cut"]}, "method": {"name": "r²SCAN on a slab, with HSE06 for the band edges that are marked so", "program": "dft", "known_error": "In our tests on ten faces, ionisation energies were on average 0.4 eV off in HSE06 and 0.8 in r²SCAN, and up to 1.1 and 1.7 too low (MgO), and seven faces' affinities 0.3 and 0.4 eV off on average, and up to 0.9 and 1.2; the surface energy is untested."}, "notes": ["The band edges are the crystal's own, and leave out the face's states in the gap, which either side may hold.", "The cut breaks 23.3 Ba–O (2.91 to 2.95 Å), 3.9 Sn–O (2.06 to 2.07 Å) and 1.9 Hf–O (2.08 Å) bonds per nm², for the two new faces together.", "The slab's two sides differ, so its energy and stress are their means, and any pair of numbers is in the order of the terminations.", "The slab is bare and stoichiometric. A learned potential (PET-OMat) chose its cut and starting positions, from which r²SCAN relaxed it, with its middle held. A reconstruction may have been missed.", "The values leave out spin–orbit coupling.", "The remaining notes are on the crystal's structure and ground state.", "The gap in r²SCAN is typically 20 to 30% too narrow, by our tests."], "structure": {"cell": {"a": 5.862, "c": 7.181}, "sites": [["Ba", "1a", 0, 0, 0], ["Ba", "2d", "1/3", "2/3", 0.3303], ["Hf", "1b", 0, 0, 0.5], ["Sn", "2d", "1/3", "2/3", 0.833], ["O", "3e", 0.5, 0, 0], ["O", "6i", 0.1671, 0.8329, 0.6673]], "relaxed_in": "r²SCAN", "starting_structure": "a calculated one from the Alexandria database", "slab": {"atoms": 75, "thickness_A": 20.7, "surface_cell": {"a": 5.86, "b": 9.27, "gamma": 108.4}}}, "values": {"mean_surface_energy_J_per_m2": 1.23, "ionisation_energy_eV": [4.04, 6.05], "electron_affinity_eV": [0.67, 2.69], "ionisation_energy_hse06_eV": [4.76, 6.68], "electron_affinity_hse06_eV": [0.42, 2.35], "filled_surface_states_above_valence_top_eV": 0.51, "empty_surface_states_below_conduction_bottom_eV": 1.16, "mean_tensile_surface_stress_averaged_over_directions_N_per_m": 2.3, "outer_atoms_move_out_from_slab_middle_A": [{"Ba": -0.13, "O": -0.01}, {"Sn": -0.06, "O": -0.02, "Hf": -0.07}]}, "ground_state": {"method": "r²SCAN", "program": "dft", "energy_above_hull_meV_per_atom": 0, "magnetic_order": "none"}, "run_times": {"this_property": ["The learned potential PET-OMat, first guess at the structure, which DFT may not use (15 atoms): 9 s on 4 vCPUs (AMD EPYC).", "The learned potential PET-OMat, screening and relaxations of candidate slabs, 3 runs (at most 128 atoms): from 1.8 min (1 face) to 7.4 min (13 faces) on 16 vCPUs (AMD EPYC), summing to 12 min.", "r²SCAN single point, 8 runs (cell with vacuum): from 17 s (45 atoms, 9 k-points) to 66 s (90 atoms, 8 k-points) on 16 vCPUs (AMD EPYC), summing to 5.0 min.", "r²SCAN single point, 5 runs: from 12 s (15 atoms, 60 k-points) to 40 s (60 atoms, 3 k-points, cell with vacuum) on 4 vCPUs (AMD EPYC), summing to 2.0 min.", "r²SCAN relaxation in a fixed cell, 6 runs (cell with vacuum): from 26 s (45 atoms, 9 k-points, 7 steps) to 71 s (90 atoms, 6 k-points, 7 steps) on 16 vCPUs (AMD EPYC), summing to 4.3 min.", "r²SCAN single point with band energies, 3 runs (cell with vacuum): from 83 s (60 atoms, 12 k-points, bands at 22 k-points) to 2.7 min (90 atoms, 8 k-points, bands at 18 k-points) on 16 vCPUs (AMD EPYC), summing to 5.7 min.", "r²SCAN single point with band energies (15 atoms, 36 k-points, bands at 1 k-point): 5 s on 4 vCPUs (AMD EPYC).", "HSE06 single point with band energies (15 atoms, 36 k-points, bands at 1 k-point): 14 s on 16 vCPUs (AMD EPYC).", "HSE06 single point, 3 runs (cell with vacuum): from 77 s (45 atoms, 6 k-points) to 1.9 min (45 atoms, 9 k-points) on 16 vCPUs (AMD EPYC), summing to 4.7 min.", "Together these used 8.6 vCPU-hours.", "These runs were for 3 cuts of its faces together."]}}